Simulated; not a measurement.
{"series": "Be on Ge's site in different crystals", "what_changes": "the host, in order of its band gap", "about": "These values are gathered from the members' own records, and the series may have further members that aren't given here. A pair of members is compared in the methods that have both. The methods disagree on it if two put it in opposite orders, each by more than any stated margin, and it's otherwise too close to tell if one is within that margin. Signs are counted likewise. A percentage is null where the mean size is within the margin. Agreement between methods doesn't show that they're right.", "quantities": [{"quantity": "the acceptor level, at which it turns negative, in eV above the valence-band top", "methods_and_checks": ["Each member is one guest atom in a supercell at one k-point, corrected for the cell's size, and usually by a larger cell in r²SCAN, which in narrow gaps has four. With VASP its structures were searched for in PBEsol and relaxed in r²SCAN, with rVV10 where that is named. The hybrids HSE06 and DD-RSH-CAM, in our DFT code, start mainly from those and from each other's, and r²SCAN's levels are set against HSE06's band edges, so the three aren't independent. Spin–orbit coupling is left out. Where an element has several sites, members may be on different ones. A value that isn't settled is left out, and the members' own records have further doubts. On 104 measured levels r²SCAN was 14% of the gap off on average, which passed our mark. It missed on 3d metals on a site and in Ge. On 105 measured levels HSE06 was 13% of the gap off on average, which passed our mark. It missed on 3d metals on a site, on interstitials and in Ge. On 98 measured levels DD-RSH-CAM was 16% of the gap off on average, which passed our mark. It missed on 3d metals on a site, on interstitials, in Ge, on single acceptors, on interstitial hydrogen and on 3d metals. The tests of the method as it's run here weren't blind: the calculation, and our rules for which values count, were refined after results on those cases had been seen, though nothing was fitted to them. In earlier blind tests against measurement, all three passed our mark on hydrogen and missed it on single donors, and r²SCAN passed it on 3d metals and missed it on single acceptors. A level in the gap is never negative, so the tally of signs says nothing here."], "members": [{"member": "Ge (Fd-3m)", "note": "A hydrogen-like model gives it in each method.", "r²SCAN": 0.01, "HSE06": 0.01, "DD-RSH-CAM": 0.01}, {"member": "GeTe (R3m)", "note": "None was found in each method."}, {"member": "GeSi3 (P-4m2)", "note": "A hydrogen-like model gives it in r²SCAN. It isn't settled in HSE06 and DD-RSH-CAM.", "r²SCAN": 0.03}, {"member": "GeSi (F-43m)", "note": "A hydrogen-like model gives it in r²SCAN. It isn't settled in HSE06 and DD-RSH-CAM.", "r²SCAN": 0.03}, {"member": "GeSe (Pnma)", "note": "None was found in each method."}, {"member": "Ge4Se3S (P-1)", "note": "None was found in each method."}, {"member": "Ge4SeS3 (P-1)", "note": "It is (0/−2) in r²SCAN+rVV10. It isn't settled in HSE06 and DD-RSH-CAM.", "r²SCAN+rVV10": 1.5}, {"member": "GeSe2 (I-42d)", "note": "It is (0/−2) in HSE06 and DD-RSH-CAM. It isn't settled in r²SCAN+rVV10.", "HSE06": 1.12, "DD-RSH-CAM": 1.32}, {"member": "GeO2 (P4_2/mnm)", "note": "It is (0/−2) in DD-RSH-CAM. In DD-RSH-CAM a state came from a start with a further trapped hole, which r²SCAN wasn't given.", "r²SCAN": 0.1, "HSE06": 0.8, "DD-RSH-CAM": 2.27}, {"member": "GeO2 (P3_121)", "note": "It is (+2/−1) in HSE06. It isn't settled in r²SCAN.", "HSE06": 2.11, "DD-RSH-CAM": 4.03}], "agreement": {"margin": 0.05, "all methods": {"on_each_member's_sign": {"agree": 3, "disagree": 0, "too_close_to_tell": 1}, "on_each_pair's_order": {"agree": 5, "disagree": 1}}, "HSE06 against r²SCAN": {"on_each_member's_sign": {"agree": 1, "disagree": 0, "too_close_to_tell": 1}, "on_each_pair's_order": {"agree": 1, "disagree": 0}, "mean_difference": 0.35, "mean_absolute_difference_as_percent_of_the_mean_size": 636.4, "mean_absolute_difference_in_changes_between_members_as_percent_of_their_mean_size": 777.8}, "DD-RSH-CAM against r²SCAN": {"on_each_member's_sign": {"agree": 1, "disagree": 0, "too_close_to_tell": 1}, "on_each_pair's_order": {"agree": 1, "disagree": 0}, "mean_difference": 1.08, "mean_absolute_difference_as_percent_of_the_mean_size": 1972.7, "mean_absolute_difference_in_changes_between_members_as_percent_of_their_mean_size": 2411.1}}}, {"quantity": "formation energy from the elements at 0 K, with the Fermi level in mid-gap, in eV", "methods_and_checks": ["The guest comes from its element at 0 K, and any atom that it replaces returns to its own, so no compound limits their chemical potentials. The Fermi level is in the middle of HSE06's gap, and each method has its own lowest charge there. The elements have r²SCAN's structures and magnetic orders in each method, but for weak moments and moves worth under 0.05 eV, and any change that r²SCAN found in a larger supercell is added in each. Unless it's noted otherwise, the r²SCAN and rev-vdW-DF2 values are VASP's, shifted by our DFT code's difference from it on single points in r²SCAN. The HSE06 value comes from the same code and supercells as its levels, with no dispersion forces. The rev-vdW-DF2 value comes from single points in VASP on r²SCAN's structures and spins, at each charge within 0.5 eV of the lowest in r²SCAN. HSE06's and rev-vdW-DF2's formation energies haven't been checked against measurements."], "members": [{"member": "Ge (Fd-3m)", "r²SCAN": 0.56, "HSE06": 0.66, "rev-vdW-DF2": 0.22}, {"member": "GeTe (R3m)", "r²SCAN+rVV10": 0.02, "HSE06": -0.02, "rev-vdW-DF2": 0.35}, {"member": "GeSi3 (P-4m2)", "r²SCAN": 1.88, "rev-vdW-DF2": 1.45}, {"member": "GeSi (F-43m)", "r²SCAN": 1.4, "HSE06": 1.38, "rev-vdW-DF2": 0.95}, {"member": "GeSe (Pnma)", "r²SCAN+rVV10": -0.58, "HSE06": -0.65, "rev-vdW-DF2": -0.28}, {"member": "Ge4Se3S (P-1)", "r²SCAN+rVV10": -0.67, "HSE06": -0.74, "rev-vdW-DF2": -0.37}, {"member": "Ge4SeS3 (P-1)", "r²SCAN+rVV10": -0.93, "HSE06": -1.0, "rev-vdW-DF2": -0.64}, {"member": "GeSe2 (I-42d)", "r²SCAN+rVV10": 0.09, "HSE06": 0.2, "rev-vdW-DF2": 0.19}, {"member": "GeO2 (P4_2/mnm)", "note": "In DD-RSH-CAM a state came from a start with a further trapped hole, which r²SCAN wasn't given.", "r²SCAN": 1.56, "HSE06": 1.62, "rev-vdW-DF2": 1.14}, {"member": "GeO2 (P3_121)", "r²SCAN": 1.91, "HSE06": 2.64}], "agreement": {"margin": 0.1, "all methods": {"on_each_member's_sign": {"agree": 8, "disagree": 0, "too_close_to_tell": 2}, "on_each_pair's_order": {"agree": 30, "disagree": 2, "too_close_to_tell": 2}}, "rev-vdW-DF2 against HSE06": {"on_each_member's_sign": {"agree": 7, "disagree": 0, "too_close_to_tell": 1}, "on_each_pair's_order": {"agree": 24, "disagree": 2, "too_close_to_tell": 2}, "mean_difference": 0.0137, "mean_absolute_difference_as_percent_of_the_mean_size": 45.1, "mean_absolute_difference_in_changes_between_members_as_percent_of_their_mean_size": 38.6}, "r²SCAN against HSE06": {"on_each_member's_sign": {"agree": 4, "disagree": 0}, "on_each_pair's_order": {"agree": 6, "disagree": 0}, "mean_difference": -0.218, "mean_absolute_difference_as_percent_of_the_mean_size": 14.4, "mean_absolute_difference_in_changes_between_members_as_percent_of_their_mean_size": 37.1}, "r²SCAN+rVV10 against HSE06": {"on_each_member's_sign": {"agree": 3, "disagree": 0, "too_close_to_tell": 2}, "on_each_pair's_order": {"agree": 8, "disagree": 0, "too_close_to_tell": 2}, "mean_difference": 0.028, "mean_absolute_difference_as_percent_of_the_mean_size": 13.8, "mean_absolute_difference_in_changes_between_members_as_percent_of_their_mean_size": 12.5}}}]}